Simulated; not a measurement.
{"formula": "CsTl2ClF2", "space_group": "P2_1/m", "property": "refractive index and optical absorption", "method": {"name": "r²SCAN+rVV10 by independent particles, moved to HSE06's gap, without excitons, local fields, phonons or spin–orbit coupling", "program": "dft", "known_error": "In our tests on 54 crystals with direct gaps over 1.2 eV, it missed the refractive index measured below the gap by 3% on average, while Abbe numbers were about a quarter too high, and absorption near the edge was often only half the measured."}, "notes": ["If p, d or f levels of Tl form a band edge, spin–orbit coupling mixes them, which can brighten a weak or forbidden transition, though not one that parity forbids.", "The onsets rest on HSE06's gap, which is too narrow in such halides, and leave out excitons, which lower a real edge and so take back part of that error. In our tests on five, that gap lay from 1.5 eV under the measured edge of absorption to 0.3 above it.", "In our tests on five halides of Tl or Pb, HSE06's gap with the coupling was 0.4 to 1.0 eV narrower than the measured one.", "Coordinates of k are in the reciprocal axes of the conventional cell.", "The remaining notes are on the crystal's structure and ground state.", "Without spin–orbit coupling, the gap in r²SCAN+rVV10 of a halide of Tl or Pb is typically about 10% too narrow.", "With spin–orbit coupling a gap in r²SCAN+rVV10 is usually too narrow, so it needn't be nearer the real one than the gap without."], "caution": "Some of these results are doubtful; see the notes after them.", "structure": {"cell": {"a": 7.27, "b": 6.206, "c": 7.765, "beta": 106.57}, "sites": [["Cs", "2e", 0.2065, 0.25, 0.4565], ["Tl", "2e", 0.0815, 0.25, 0.9542], ["Tl", "2e", 0.6009, 0.25, 0.1336], ["Cl", "2e", 0.6683, 0.25, 0.7606], ["F", "4f", 0.1405, 0.5074, 0.7469]], "relaxed_in": "r²SCAN+rVV10", "starting_structure": "a calculated one from the Alexandria database"}, "values": {"refractive_index_at_long_wavelengths": 1.88, "electronic_permittivity": 3.55, "refractive_index_at_589_nm": 1.95, "refractive_index_at_589_nm_by_polarisation": {"at 3° from c": 1.9, "along b": 1.95, "nearly perpendicular to the bc plane": 2.0}, "birefringence_at_long_wavelengths": 0.078, "birefringence_at_589_nm": 0.098, "abbe_number": 19, "onset_of_direct_absorption_at_1_per_μm_eV": 4.42, "onset_above_band_gap_eV": 0.37, "onset_of_direct_absorption_at_10_per_μm_eV": 4.49, "direct_absorption_at_589_nm_per_μm": 0, "efficiency_of_an_ideal_solar_cell_0.5_μm_thick_by_direct_absorption_percent": 0.0}, "ground_state": {"method": "r²SCAN+rVV10", "program": "dft", "energy_above_hull_meV_per_atom": 50, "magnetic_order": "none"}, "notes_on_the_results": {"notes": ["Every transition is moved up by 0.54 eV, which makes the least direct gap 4.42 eV, as in HSE06. The band gap in HSE06 is 4.05 eV, and without phonons nothing is absorbed between the two.", "The transition across r²SCAN+rVV10's least direct gap, at a point near k = (0, 0.2, 0.5), is weak: its Kane energy 2|p|²/m is 0.83 eV, as a mean over polarisations. The first transition at that point whose mean Kane energy is 1 eV or more lies 0.38 eV higher. But absorption is strong just above that gap, so the transition across the least direct gap doesn't describe the edge.", "The polarisations' onsets lie close together: their spread, from where one reaches 1 per μm to where all do, is 0.04 eV.", "Up to 11 eV, the mean ε₂, smoothed by 0.1 eV, has peaks of 5.2 at 5.2 eV, 4.2 at 6.6 eV and 2.1 at 9.5 eV.", "Spin–orbit coupling, which is left out, narrows the least direct gap by 0.24 eV, and may move the onsets by as much."]}, "run_times": {"this_property": ["HSE06 single point with band energies (12 atoms, 3×3×3 k-mesh, bands at 8 k-points): 23 s on 16 vCPUs (Intel Xeon).", "r²SCAN+rVV10 single point with independent-particle optics (12 atoms, 60 k-points, 30-point k-mesh for the optics, 116 bands, k·p interpolation between the k-points): 95 s on 4 vCPUs (Intel Xeon).", "r²SCAN+rVV10 single point with independent-particle optics (12 atoms, 60 k-points, 1 k-point for the optics, 30 empty bands): 54 s on 4 vCPUs (Intel Xeon).", "Together these used 16 vCPU-minutes."]}}